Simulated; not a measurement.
{"series": "Permittivity and gap: perovskite CaTiO₃ with 2 M for Ca and 2 Ta for Ti in 8 formula units, with its cations in a quasi-random order, stress-free", "what_changes": "M", "about": "These values are gathered from the members' own records, and the series may have further members that aren't given here. A pair of members is compared in the methods that have both. The methods disagree on it if two put it in opposite orders, each by more than any stated margin, and it's otherwise too close to tell if one is within that margin. Signs are counted likewise. A percentage is null where the mean size is within the margin. Agreement between methods doesn't show that they're right.", "quantities": [{"quantity": "1000 over the mean static permittivity", "methods_and_checks": ["DFT in VASP at 0 K, in small ordered cells, from structures that the learned potential PET-MAD proposed. Each functional has its own relaxations. A ferroelectric cell's permittivity is that of one frozen domain. So a dopant or strain that makes it more polar can lower it here, and yet raise it at room temperature, by bringing the Curie point nearer. No such permittivity has a check against measurements. Of the checks against measurements that bear on such cells, r²SCAN+rVV10 passed 2 and missed 3, as the members' records say. It missed the check of changes with doping and alloying. A doped cell is one arrangement in one shape of cell, either of which can decide the sign of a change. Undoped CaTiO₃'s permittivity in r²SCAN+rVV10 is about 290 to 590 along its axes, against a measured 170 at room temperature (quoted by Železný and others)."], "members": [{"member": "K", "note": "As the cell repeats, its added K and Ta atoms form endless rows of sites under 4 Å apart. Its own record lists a doubt."}, {"member": "Na", "note": "As the cell repeats, its added Na and Ta atoms form endless rows of sites under 4 Å apart. Its own record lists a doubt.", "LDA": 9.0}]}, {"quantity": "the permittivity between fields of ±1 MV/cm along the most polarisable axis", "methods_and_checks": ["DFT in VASP at 0 K, in small ordered cells, from structures that the learned potential PET-MAD proposed. Each functional has its own relaxations. Of the checks against measurements that bear on such cells, r²SCAN+rVV10 passed none and missed 1, as the members' records say. A doped cell is one arrangement in one shape of cell, either of which can decide the sign of a change."], "members": [{"member": "K", "note": "As the cell repeats, its added K and Ta atoms form endless rows of sites under 4 Å apart. Its own record lists a doubt."}, {"member": "Na", "note": "As the cell repeats, its added Na and Ta atoms form endless rows of sites under 4 Å apart. Its own record lists a doubt.", "LDA": 100.0}]}, {"quantity": "the gap, in eV", "methods_and_checks": ["DFT in VASP at 0 K, in small ordered cells, from structures that the learned potential PET-MAD proposed. Each functional has its own relaxations, but for the hybrids and any G₀W₀, which are on the r²SCAN+rVV10 structures. Of the checks against measurements that bear on such cells, HSE06 passed 1 and missed none, as the members' records say. A doped cell is one arrangement in one shape of cell, either of which can decide the sign of a change."], "members": [{"member": "K", "note": "As the cell repeats, its added K and Ta atoms form endless rows of sites under 4 Å apart. Its own record lists a doubt.", "r²SCAN+rVV10": 2.76, "PBEsol": 2.38, "LDA": 2.36, "HSE06": 3.91, "dielectric-dependent hybrid": 3.96}, {"member": "Na", "note": "As the cell repeats, its added Na and Ta atoms form endless rows of sites under 4 Å apart. Its own record lists a doubt.", "r²SCAN+rVV10": 2.9, "PBEsol": 2.53, "LDA": 2.51, "HSE06": 4.06, "dielectric-dependent hybrid": 4.09}], "agreement": {"margin": 0.02, "all methods": {"on_each_member's_sign": {"agree": 2, "disagree": 0}, "on_each_pair's_order": {"agree": 1, "disagree": 0}}, "PBEsol against r²SCAN+rVV10": {"on_each_member's_sign": {"agree": 2, "disagree": 0}, "on_each_pair's_order": {"agree": 1, "disagree": 0}, "mean_difference": -0.375, "mean_absolute_difference_as_percent_of_the_mean_size": 13.3, "mean_absolute_difference_in_changes_between_members_as_percent_of_their_mean_size": 7.1}, "LDA against r²SCAN+rVV10": {"on_each_member's_sign": {"agree": 2, "disagree": 0}, "on_each_pair's_order": {"agree": 1, "disagree": 0}, "mean_difference": -0.395, "mean_absolute_difference_as_percent_of_the_mean_size": 14.0, "mean_absolute_difference_in_changes_between_members_as_percent_of_their_mean_size": 7.1}, "HSE06 against r²SCAN+rVV10": {"on_each_member's_sign": {"agree": 2, "disagree": 0}, "on_each_pair's_order": {"agree": 1, "disagree": 0}, "mean_difference": 1.16, "mean_absolute_difference_as_percent_of_the_mean_size": 40.8, "mean_absolute_difference_in_changes_between_members_as_percent_of_their_mean_size": 7.1}, "dielectric-dependent hybrid against r²SCAN+rVV10": {"on_each_member's_sign": {"agree": 2, "disagree": 0}, "on_each_pair's_order": {"agree": 1, "disagree": 0}, "mean_difference": 1.2, "mean_absolute_difference_as_percent_of_the_mean_size": 42.2, "mean_absolute_difference_in_changes_between_members_as_percent_of_their_mean_size": 7.1}}}]}